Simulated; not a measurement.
{"subject": "Segregation of S in place of Cu to the (211) twin boundary of CuAl2 (θ phase)", "series": ["Guests in place of Cu at the (211) twin boundary of CuAl2 (θ phase), in which the guest changes", "S in place of Cu at the grain boundaries of CuAl2 (θ phase), in which the boundary changes"], "method": "Plane-wave PAW r²SCAN, at a cutoff of 450 eV, with no spin–orbit coupling, zero-point energy or entropy. The periodic cell has 144 sites and one guest for every 0.74 nm² of the boundary, 8.4 Å from its images. Its size is fixed, and its second boundary, whose atoms are held, is 14.1 Å away. The learned potential PET-MAD proposed forms at the boundary from 43 starts. r²SCAN relaxed 7 of those forms, mostly the likeliest to be lowest. The perfect crystal, in a cell of 96 sites, was searched likewise. Throughout, the perfect crystal included, the guest replaces one Cu atom. It may prefer another sort of site, which isn't compared here. A guest beside a vacancy wasn't tried, and a large one may lie lower there. Relaxations ran to 0.015 eV/Å, looser than the program's default, on 5 k-points with a Gaussian smearing of 0.25 eV. Each energy is a single point on 27 k-points, at a smearing of 0.15 eV, with a search for lower electronic states, extrapolated to no smearing. In those the program solves a few k-points and interpolates to the rest, which isn't its default, and the search's trials take a coarser mesh. The other cells' meshes are about as dense. The other methods are such single points on r²SCAN's lowest structures, scaled to their own volume of CuAl2: PBEsol (360 eV, lengths × 1.0011) and RPBE (360 eV, lengths × 1.0199). Neighbours are an element's atoms up to 1.25 times as far as its nearest. A Bader charge is left out where the program warned that the basins are ill-defined. A segregation energy is a form's energy less that of the guest's lowest form in the perfect crystal, so a negative one means that the boundary binds it. Whether the guest would dissolve or precipitate isn't tested.", "known_errors": "In our tests on 6 cases in conducting compounds, twice the area moved the lowest segregation energy by 0.03 eV on average (3% of the mean size, and at most 0.05 eV), and the change in the work of separation by 0.02 eV on average (2% of the mean size, and at most 0.03 eV). Harder searches on other potentials found a form over 0.05 eV lower, in the bulk or at the boundary, in 1 of 20 random cases, and on the faces in 1 of 20. The wider cells were of NiAl, RuAl and TiN, the searches were in those, ZrN and TaN, and neither had a silicide or an antisite.", "lab_check": "Too few measurements could be compared to pass or fail our segregation energies in conducting compounds. Against the only one, a loosely measured free energy in NiAl, r²SCAN bound the guest too strongly, by 438% of the measured size.", "clean_boundary": {"method": "r²SCAN", "crystal": "θ phase", "disorientation_deg": 68.16, "energy_J_m2": 0.283, "excess_volume_A": -0.0, "work_of_separation_J_m2": 2.2, "roomiest_hole_radius_A": 2.11, "roomiest_hole_radius_in_the_bulk_A": 1.85, "repeat_in_coincidence_cells": 1, "found_by": "A search of 873 trials on interatomic potentials, ranked by the learned PET-MAD, varied the grains' slide, the boundary's number of atoms and its repeat, at the crystal's composition. r²SCAN relaxed the lowest candidates, and this is the lowest of those that ended soundly, or the simplest that ties with it."}, "in_the_perfect_crystal": [{"form": "off its site, with one Cu site left empty 2.8 Å away", "r²SCAN": {"site_without_the_guest": {"neighbours": "2 Cu at a mean 2.40 Å and 8 Al at a mean 2.56 Å", "Voronoi_volume_A3": 12.1}, "guest_off_that_site_A": 2.8, "guest_to_neighbours_A": {"Al": [2.24, 2.24, 2.31, 2.31]}, "guest_Voronoi_volume_A3": 15.3, "largest_move_of_the_host_A": 0.62}}], "at_the_boundary": [{"form": "off its site, 0.2 Å from the plane, with one Cu site left empty 2.6 Å away", "such_places_per_nm2": 2.71, "r²SCAN": {"site_without_the_guest": {"neighbours": "2 Cu at a mean 2.49 Å and 8 Al at a mean 2.55 Å", "Voronoi_volume_A3": 12.4}, "guest_off_that_site_A": 2.62, "guest_to_neighbours_A": {"Al": [2.32, 2.41, 2.44, 2.52, 2.54, 2.7]}, "guest_Voronoi_volume_A3": 15.8, "largest_move_of_the_host_A": 0.84, "segregation_energy_eV": -0.5}}, {"form": "off its site, 1.4 Å from the plane, with one Cu site left empty 2.9 Å away", "such_places_per_nm2": 2.71, "r²SCAN": {"site_without_the_guest": {"neighbours": "2 Cu at a mean 2.40 Å and 8 Al at a mean 2.55 Å", "Voronoi_volume_A3": 12.0}, "guest_off_that_site_A": 2.9, "guest_to_neighbours_A": {"Al": [2.29, 2.31, 2.32, 2.34]}, "guest_Voronoi_volume_A3": 16.5, "largest_move_of_the_host_A": 0.78, "segregation_energy_eV": -0.4}}, {"form": "in place of Cu, 0.7 Å from the plane", "such_places_per_nm2": 2.71, "r²SCAN": {"site_without_the_guest": {"neighbours": "3 Cu at a mean 2.42 Å and 8 Al at a mean 2.67 Å", "Voronoi_volume_A3": 12.7}, "guest_off_that_site_A": 0.59, "guest_to_neighbours_A": {"Cu": [2.33, 2.51], "Al": [2.37, 2.38, 2.41, 2.75]}, "guest_Voronoi_volume_A3": 14.3, "largest_move_of_the_host_A": 0.29, "segregation_energy_eV": -0.21}}, {"form": "off its site, on the plane, with one Cu site (the roomiest) left empty 3.0 Å away", "such_places_per_nm2": 2.71, "r²SCAN": {"site_without_the_guest": {"neighbours": "2 Cu at a mean 2.42 Å and 8 Al at a mean 2.58 Å", "Voronoi_volume_A3": 12.7}, "guest_off_that_site_A": 3.04, "guest_to_neighbours_A": {"Al": [2.3, 2.4, 2.41, 2.41, 2.54], "Cu": [3.05, 3.51, 3.77, 3.81]}, "guest_Voronoi_volume_A3": 15.6, "largest_move_of_the_host_A": 1.04, "segregation_energy_eV": -0.06}}, {"form": "in place of Cu, 1.7 Å from the plane (the tightest site)", "such_places_per_nm2": 2.71, "r²SCAN": {"site_without_the_guest": {"neighbours": "3 Cu at a mean 2.48 Å and 7 Al at a mean 2.52 Å", "Voronoi_volume_A3": 11.9}, "guest_off_that_site_A": 0.41, "guest_to_neighbours_A": {"Al": [2.36, 2.51, 2.61, 2.63, 2.78], "Cu": [2.41, 2.56, 2.7]}, "guest_Voronoi_volume_A3": 14.0, "largest_move_of_the_host_A": 0.47, "guest_Bader_charge_e": -1.66, "segregation_energy_eV": 0.12}}, {"form": "in place of Cu, 3.5 Å from the plane", "such_places_per_nm2": 2.71, "r²SCAN": {"site_without_the_guest": {"neighbours": "2 Cu at a mean 2.44 Å and 8 Al at a mean 2.53 Å", "Voronoi_volume_A3": 11.9}, "guest_off_that_site_A": 0.73, "guest_to_neighbours_A": {"Al": [2.32, 2.39, 2.52, 2.52, 2.76], "Cu": [2.49, 2.52]}, "guest_Voronoi_volume_A3": 13.9, "largest_move_of_the_host_A": 0.41, "segregation_energy_eV": 0.52}}], "lowest_form": {"segregation_energy_eV": {"r²SCAN": -0.5, "PBEsol": -0.59, "RPBE": -0.46}, "agreement": "The methods agree on the sign. In r²SCAN, PBEsol and RPBE the boundary binds the guest. They span 0.13 eV, or 22% of the largest."}, "cohesion": {"method": "The cell is parted at the weakest cut that was found for the clean boundary (others may be as weak) by 13 Å of vacuum, with a dipole correction, and relaxed. The change in the work of separation is the guest's energy on the faces less that in its lowest form at the boundary (Rice and Wang's measure), so a positive one strengthens it and a negative one embrittles it. This is ideal brittle parting, with no plasticity, and it matters only as far as the guest gathers there. r²SCAN relaxed 4 of the potential's forms on the faces.", "lab_check": "Too few measurements could be compared to pass or fail our changes to cohesion in conducting compounds. r²SCAN had the right sign for 0 of 2 guests that mechanical tests find to strengthen NiAl's boundaries, or for 2 of 2 with the guest left where the cut finds it. No other compound was checked.", "with_the_guest_in_its_lowest_form_on_or_just_under_either_face": {"form": "1.0 Å beyond the outermost plane of a face that ends in Al and Cu, with one Cu site left empty 2.5 Å away", "r²SCAN": {"site_without_the_guest": {"neighbours": "5 Al at a mean 2.48 Å and 1 Cu at a mean 2.40 Å"}, "guest_off_that_site_A": 2.52, "guest_to_neighbours_A": {"Al": [2.32, 2.35, 2.35]}, "largest_move_of_the_host_A": 0.22, "change_in_work_function_eV": 0.17, "segregation_energy_eV": -3.38}, "change_in_work_of_separation_eV_per_guest": {"r²SCAN": -2.88, "PBEsol": -2.68, "RPBE": -2.58}, "at_this_coverage": {"r²SCAN": {"J_m2": -0.63, "percent_of_the_clean_work": -28.4}}, "agreement": "The methods agree on the sign. In r²SCAN, PBEsol and RPBE it lowers the work of separation of the boundary. They span 0.30 eV, or 10% of the largest."}, "with_the_guest_left_where_that_cut_finds_it": {"form": "0.9 Å beyond the outermost plane of a face that ends in Al and Cu, with one Cu site left empty 2.6 Å away", "r²SCAN": {"site_without_the_guest": {"neighbours": "5 Al at a mean 2.48 Å and 1 Cu at a mean 2.40 Å"}, "guest_off_that_site_A": 2.65, "guest_to_neighbours_A": {"Al": [2.26, 2.32, 2.41]}, "largest_move_of_the_host_A": 0.34, "guest_Bader_charge_e": -1.67, "change_in_work_function_eV": 0.11, "segregation_energy_eV": -3.12}, "change_in_work_of_separation_eV_per_guest": {"r²SCAN": -2.62, "PBEsol": -2.39, "RPBE": -2.32}, "at_this_coverage": {"r²SCAN": {"J_m2": -0.57, "percent_of_the_clean_work": -25.9}}, "agreement": "The methods agree on the sign. In r²SCAN, PBEsol and RPBE it lowers the work of this parting, which isn't the easiest. They span 0.30 eV, or 11% of the largest."}}, "structure": {"about": "The lowest form at the boundary, relaxed in r²SCAN, in Å, from the guest outwards. The boundary is normal to z.", "cell": [[6.84, -4.802, 0.0], [1.689, 9.603, 0.0], [0.0, 0.0, 28.107]], "atoms": "S 0.00 0.00 0.00; Al 0.51 1.84 -1.32; Al -2.00 -1.32 -0.26; Al 1.53 -1.43 -1.26; Al -1.57 0.86 1.78; Al 0.12 -2.20 1.27; Al 1.75 0.33 2.03; Al 0.93 2.83 1.34; Cu -2.22 -1.55 2.19; Al -0.07 -1.24 -3.33; Al -3.09 1.70 -0.97; Cu 0.10 1.73 3.34; Cu -3.70 0.03 0.98; Cu 1.39 -3.60 -0.24; Al -0.93 -3.63 -1.18; Al 2.42 0.88 -2.99; Cu 0.04 1.25 -3.75; Cu -1.48 2.69 -2.56; Al 2.99 -2.22 1.54; Al -2.33 0.37 -3.29; Al -0.92 3.92 -0.44; Cu -2.37 -2.10 -2.55; Al -0.69 -0.61 3.98; Cu -1.40 3.31 2.08; Al 2.30 3.69 -0.76; Cu -0.71 -3.10 3.35; Al 1.63 -2.23 3.87; Cu 1.64 0.24 4.52; Al 3.94 2.43 1.67; Al 0.87 3.65 -3.23; Al 1.46 -3.82 -2.85; Al 3.05 -1.78 -3.66; Al -3.71 -0.03 3.57; Al 0.80 -4.73 1.98; Al -2.21 2.12 4.27; Cu 1.51 -0.21 -5.04; Cu -0.88 -3.56 -3.80; Al 2.46 2.57 3.93; Cu -3.10 4.20 -1.52; Cu -2.92 4.88 0.88; Al 0.13 4.19 3.96; Al -0.56 5.64 1.56; Al -3.03 -2.71 4.29; Al -0.83 0.12 -5.92; Al -2.33 -2.01 -5.15; Al -1.45 2.77 -5.16; Al 0.13 1.76 5.88; Al 0.69 -2.55 -5.61; Al 1.54 2.27 -5.59; Cu 2.89 -5.36 -1.48; Al -1.50 5.17 -3.29; Cu 0.80 -4.56 4.51; Al -2.19 -0.39 6.19; Cu 3.14 -1.22 5.66; Al -2.82 4.79 3.54; Al -0.70 -3.06 5.88; Al 0.80 -0.93 6.60; Al 3.87 0.65 -5.52; Cu 3.04 -1.67 -6.17; Cu 0.68 -4.99 -4.98; Al -2.58 6.53 -1.05; Al 3.14 1.24 6.32; Cu -2.20 2.08 6.82; Al 3.03 -4.14 -5.50; Al 2.30 -3.56 6.30; Al 0.01 4.92 -5.91; Al 1.55 -0.10 -7.53; Al -1.36 4.41 6.19; Al 2.16 -6.51 -3.60; Al 1.64 3.86 6.60; Cu -2.29 1.67 -7.30; Cu -3.04 -2.72 6.82; Cu -0.70 0.59 7.99; Al -0.81 -2.25 -7.81; Al 0.04 2.55 -7.81; Cu -0.82 0.22 -8.47; Cu -3.15 -3.12 -7.30; Al -3.15 -0.64 -7.93; Cu 2.30 -6.03 5.68; Al 1.64 1.43 8.55; Al 3.15 -1.19 8.22; Al -1.52 -1.74 8.59; Al 2.19 -2.79 -8.26; Al 0.70 -4.91 -7.51; Al 3.03 2.03 -8.25; Al -0.68 3.07 8.59; Cu -1.54 -4.21 7.98; Cu 2.19 -6.46 -6.14; Al 0.80 -3.37 8.54; Cu 0.81 -0.90 9.15; Al -2.30 4.15 -7.94; Al -3.04 0.93 8.94; Cu 0.70 -1.23 -9.61; Cu 0.03 5.02 -8.45; Cu 1.65 3.90 9.15; Al -2.31 1.74 -9.84; Al 0.75 1.25 -10.18; Cu 1.54 3.58 -9.62; Al 2.30 -6.00 8.22; Al -0.69 0.60 10.51; Al 3.05 -0.34 -10.14; Al -1.66 -0.91 -10.59; Al -3.15 -3.06 -9.84; Al -0.10 -3.55 -10.18; Al -2.20 5.73 8.94; Cu 2.30 -2.36 10.34; Cu 3.14 2.45 10.35; Al 2.27 0.11 10.99; Al -0.81 3.89 -10.58; Al -3.05 -1.50 10.78; Cu 2.22 -2.66 -10.79; Al -1.54 -4.20 10.51; Cu 3.07 2.14 -10.79; Al -0.03 -2.10 11.26; Al -2.21 3.31 10.78; Al 2.20 -5.15 -10.14; Al 0.82 2.70 11.25; Cu -3.04 0.98 11.48; Al 1.43 -4.69 10.99; Al 0.70 -1.05 -12.14; Cu -3.16 0.61 -12.02; Al -0.72 1.50 -12.34; Cu -1.52 -0.59 12.53; Al 1.54 3.75 -12.14; Al -1.57 -3.30 -12.34; Cu -2.19 5.78 11.48; Al 2.20 1.12 -12.82; Cu -0.67 4.21 12.53; Al -3.96 -1.75 -12.52; Cu -1.64 -0.85 -13.13; Al -3.12 3.05 -12.52; Al 0.72 0.15 13.25; Al 2.33 -2.26 12.91; Cu -2.31 5.42 -12.02; Al 1.35 -3.68 -12.82; Al -1.55 1.95 13.19; Al 3.17 2.54 12.91; Al -2.39 -2.85 13.19; Cu -0.80 3.95 -13.13; Cu -0.02 -2.22 13.81; Al -0.12 -4.65 13.25; Al -3.77 -0.11 13.55; Cu 0.83 2.58 13.81; Al -2.92 4.69 13.55"}, "run_times": ["relaxations with the learned potential PET-MAD, which propose the guest's sites, 3 runs (96 to 144 atoms): 96 to 169 s each on 16 vCPUs (AMD EPYC, Intel Xeon).", "r²SCAN relaxation, 26 runs (96 to 144 atoms): 84 to 867 s each on 8 vCPUs (AMD EPYC, Intel Xeon).", "r²SCAN single point, with a search for lower electronic states, in the DFT code, 2 runs (96 atoms): 333 to 375 s each on 8 vCPUs (AMD EPYC).", "PBEsol stresses of the perfect crystal, for its lattice, in the DFT code (6 atoms): 51 s on 16 vCPUs (AMD EPYC).", "PBEsol single point, with a search for lower electronic states, in the DFT code, 2 runs (96 atoms): 110 to 158 s each on 8 vCPUs (AMD EPYC).", "RPBE stresses of the perfect crystal, for its lattice, in the DFT code (6 atoms): 49 s on 16 vCPUs (AMD EPYC).", "RPBE single point, with a search for lower electronic states, in the DFT code, 2 runs (96 atoms): 114 to 138 s each on 8 vCPUs (AMD EPYC).", "r²SCAN single point, with a search for lower electronic states, in the DFT code, 2 runs (144 atoms): 36 to 45 s each on one H100.", "r²SCAN single point, with a search for lower electronic states, in the DFT code, 6 runs (144 atoms): 450 to 1,014 s each on 16 vCPUs (AMD EPYC, Intel Xeon).", "PBEsol single point, with a search for lower electronic states, in the DFT code (144 atoms): 245 s on 16 vCPUs (AMD EPYC).", "PBEsol single point, with a search for lower electronic states, in the DFT code, 2 runs (144 atoms): 15 to 22 s each on one H200.", "RPBE single point, with a search for lower electronic states, in the DFT code (144 atoms): 249 s on 16 vCPUs (AMD EPYC).", "RPBE single point, with a search for lower electronic states, in the DFT code, 2 runs (144 atoms): 18 to 28 s each on one H200.", "r²SCAN single point, with a search for lower electronic states, in the DFT code, 2 runs (144 atoms): 44 to 52 s each on one H200.", "r²SCAN relaxation, 2 runs (144 atoms): 11 s each on one H100.", "PBEsol single point, with a search for lower electronic states, in the DFT code, 2 runs (144 atoms): 22 s each on one H100.", "RPBE single point, with a search for lower electronic states, in the DFT code, 2 runs (144 atoms): 23 to 27 s each on one H100."]}